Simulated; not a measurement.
{"formula": "NbNi2Pt6", "space_group": "C2/m", "property": "altermagnetism and spin splitting", "method": {"name": "r²SCAN", "program": "dft", "known_error": "Its classing of a given order agreed with a second analysis for all 137 antiferromagnets in our tests, so it is as sure as the calculated order and structure."}, "notes": ["The values leave out spin–orbit coupling.", "The remaining notes are on the crystal's structure and ground state.", "r²SCAN can give a metal moments that are too large, or that the real one lacks, and can choose the wrong order."], "caution": "The crystal's structure or ground state is in some doubt; see the notes after the results.", "structure": {"cell": {"a": 11.651, "b": 3.84, "c": 6.187, "beta": 108.89}, "sites": [["Nb", "2a", 0, 0, 0], ["Ni", "4i", 0.447, 0, 0.6657], ["Pt", "4i", 0.1058, 0, 0.6681], ["Pt", "4i", 0.2182, 0, 0.3346], ["Pt", "4i", 0.342, 0, 0.9965]], "relaxed_in": "r²SCAN", "starting_structure": "a calculated one from the Alexandria database"}, "values": {"is_altermagnet": false, "largest_spin_moment_within_a_sphere_μB": 0.62}, "ground_state": {"method": "r²SCAN", "program": "dft", "energy_above_hull_meV_per_atom": 46, "magnetic_order": "antiferromagnetic", "kind_of_order_is_decided_in_this_method": false}, "notes_on_the_results": {"notes": ["In the calculated order, spins are parallel out to 4.70 Å, and opposed in all of the Ni–Ni pairs at 4.78 Å and in none at 5.48 Å. The real crystal's pattern can be another.", "It isn't an altermagnet, since a translation takes one spin's atoms to the other's, which makes the two spins' bands the same at every k-point. None of the orders that were searched is one.", "The remaining notes are on the crystal's structure and ground state.", "The magnetic order is undecided, since the lowest states are too close to rank with confidence."]}}